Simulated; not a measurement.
{"formula": "CsOH", "space_group": "Pnma", "property": "point defect", "of": {"defect": "Ba on Cs's site"}, "method": {"name": "HSE06 supercell at one k-point, with the atoms held where r²SCAN left them after a search in PBEsol, and corrected for its size", "program": "VASP 6.6.1, with our DFT code for the band gap and the permittivities, and pydefect 0.10.1 for the correction"}, "notes": ["Charges from +1 to −3 were calculated, in a supercell of 60 atoms whose images lie 9.8 Å apart. There, at one mean-value k-point, away from Γ, VASP relaxed 20 defect structures with PBEsol, and then, with r²SCAN, the best at each charge that the defect held. A relaxation stops, often at its first step in the second functional, once it is predicted to gain under 4 meV more in the first or 8 meV in the second, and that gain is counted. One that runs out of steps may have up to 50 meV left. The size correction (after Kumagai and Oba) uses a static permittivity of 10.5 to 12.3 by axis.", "This Ba has its usual valence at a charge of +1, so at −1 the last electrons may be trapped on the host's atoms beside it. Only the nearest neighbours are listed, so longer bonds may be left out.", "The remaining notes are on the crystal's structure and ground state.", "The gap in r²SCAN is typically 20 to 30% too narrow, by our tests."], "caution": "Some of these results are doubtful; see the notes after them.", "values": {"host_band_gap_eV": 5.43, "stable_charges": null, "transition_levels": [{"charges": "+1/-1", "above_valence_band_eV": null, "below_conduction_band_eV": null}]}, "structure": {"cell": {"a": 4.502, "b": 4.332, "c": 11.414}, "sites": [["Cs", "4c", 0.2466, 0.25, 0.1117], ["O", "4c", 0.222, 0.25, 0.844], ["H", "4c", 0.377, 0.25, 0.7849]], "relaxed_in": "r²SCAN", "starting_structure": "a calculated one from the Materials Cloud three-dimensional crystals database, as copied in the data set Massive Atomic Diversity"}, "ground_state": {"method": "r²SCAN", "program": "our DFT code", "energy_above_hull_meV_per_atom": 0, "magnetic_order": "none"}, "notes_on_the_results": {"notes": ["VASP then ran HSE06 on three of the defect's structures and on the perfect cell, with the atoms held. Those are the states that were stable in r²SCAN or might become so, and the hybrid hasn't tested any other charge. The valence-band top is the perfect cell's highest level, moved by r²SCAN's step from its k-point to the true top, and the gap of 5.4 eV is HSE06's by our DFT code.", "As the Fermi level rises through the gap, the defect's charge seems to go from +1 to −1. (+1/−1) isn't settled: at a charge of 0, not every starting structure settled in the search for a distortion that traps its electron. Whatever that state's energy, the charges +1 and −1 cross 5.19 eV above the valence-band top and 0.24 eV below the conduction-band bottom, so the donor level is at least that deep. The charge of −1 may not be stable at all, since the state at a charge of 0 may lie lower.", "Counting from the valence-band top, the study from r²SCAN's energies, in the same gap, has (+1/−1) unsettled at 5.28 eV. Not all of that study's levels are settled.", "At a charge of +1, it has 7 O at 2.62 to 3.13 Å, 7 H at 2.77 to 3.54 Å and 5 Cs at 3.84 to 4.21 Å, where Cs had 7 H at 2.98 to 3.78 Å, 7 O at 3.06 to 3.43 Å and 6 Cs at 3.88 to 4.05 Å (of which 1 Cs is now 4.22 Å away). At a charge of −1, it has 3 O at 2.58 Å, 3 H at 3.28 to 3.45 Å and 3 Cs at 3.61 to 3.85 Å, where Cs had 7 H at 2.98 to 3.78 Å, 7 O at 3.06 to 3.43 Å and 6 Cs at 3.88 to 4.05 Å (of which 3 Cs are now 4.26 to 4.87 Å away, 4 O are now 4.30 to 4.55 Å away and 4 H are now 3.41 to 3.65 Å away), and lies 1.0 Å off the site, and 4 H atoms have moved 0.8 to 0.9 Å off their sites.", "At a charge of −1 and −3 at least one starting structure didn't settle, or rearranged the whole cell, and is left out. Not every starting structure settled in the search for a distortion that traps an electron at a charge of +1, so a lower state at a charge of 0 may have been missed.", "HSE06 often makes so wide a gap too narrow, by a few tenths of an eV or, in the widest, by over 2 eV, so levels may lie further from one edge or both than is given, and one just inside the true gap may be missed."], "on_the_method": {"known_error": "Twenty donors' levels were 0.13 eV from measured ones on average, but the eight deeper than 0.1 eV were 0.3 off and the worst 1.2."}}, "run_times": {"this_property": ["Our DFT code, r²SCAN single point (12 atoms, 48 k-points): 8 s on 4 vCPUs (Intel Xeon).", "Our DFT code, HSE06 single point with band energies (12 atoms, 24 k-points, bands at 1 k-point): 27 s on 16 vCPUs (AMD EPYC).", "Our DFT code, r²SCAN single point with band energies (12 atoms, 96 k-points, bands at 4 k-points): 14 s on 4 vCPUs (Intel Xeon).", "Our DFT code, r²SCAN DFPT Γ-point phonons, permittivity and Born charges with their ground state (12 atoms, 48 k-points, further k-points of its own for the field's response): 19 s on 16 vCPUs (AMD EPYC).", "pydefect, finite-size charge corrections, 32 runs: 2 to 4 s each on 4 vCPUs, summing to 72 s.", "Its runs, timed or not, include those on the perfect crystal, and the semilocal search for the defect's structures."]}}